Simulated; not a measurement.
{"formula": "Pb2LaSbO6", "space_group": "R-3", "property": "electric field gradients and quadrupole couplings", "method": {"name": "r²SCAN", "program": "dft", "known_error": "In our tests on 74 crystals, 83 quadrupole couplings of various elements lay typically 10% from the measured ones, and within 25% four times in five, though small ones can be far off."}, "notes": ["The gradients are for atoms at rest. Vzz is the tensor's principal value of largest size. A coupling is the size of eQVzz/h, for the isotope's tabulated quadrupole moment Q (Stone, IAEA, INDC(NDS)-0833, 2021).", "Spin–orbit coupling is left out, which can move the gradients at and beside Pb and Sb. In our tests it moved some heavy elements' by next to nothing, and Bi's in Bi₂Se₃ by over half.", "We haven't compared a gradient at Pb with measurement, so the known error doesn't cover it.", "The remaining notes are on the crystal's structure and ground state.", "The gap in r²SCAN is typically 20 to 30% too narrow, by our tests.", "With spin–orbit coupling a gap in r²SCAN is usually too narrow, so it needn't be nearer the real one than the gap without."], "caution": "The crystal's structure or ground state is in some doubt; see the notes after the results.", "structure": {"cell": {"a": 6.214, "c": 14.032}, "sites": [["Pb", "6c", 0, 0, 0.2729], ["La", "3a", 0, 0, 0], ["Sb", "3b", 0, 0, 0.5], ["O", "18f", 0.0534, 0.4499, 0.254]], "relaxed_in": "r²SCAN", "starting_structure": "a calculated one, made by putting other elements into a structure from the Materials Project or the Crystallography Open Database and relaxing it with the learned potential PET-OMat"}, "values": {"sites": {"Pb": {"Vzz_1e21_V_per_m2": -14.4, "asymmetry": 0.0}, "La": {"Vzz_1e21_V_per_m2": 18.7, "asymmetry": 0.0, "isotope": "139La", "quadrupole_coupling_size_MHz": 93.0, "highest_NQR_line_MHz": 19.9}, "Sb": {"Vzz_1e21_V_per_m2": -3.77, "asymmetry": 0.0, "Vzz_axis": "along c", "isotope": "121Sb", "quadrupole_coupling_size_MHz": 49.4, "highest_NQR_line_MHz": 14.8}, "O": {"Vzz_1e21_V_per_m2": 6.1, "asymmetry": 0.57, "isotope": "17O", "quadrupole_coupling_size_MHz": 3.77, "highest_NQR_line_MHz": 1.07}}}, "ground_state": {"method": "r²SCAN", "program": "dft", "energy_above_hull_meV_per_atom": 42, "magnetic_order": "none"}, "notes_on_the_results": {"notes": ["By Löwdin's projections, Sb's p orbital along the axis of Vzz holds 0.61 electrons, and the two across it 0.60 each on average. These counts move charge from anions to cations, so they compare only between sites with like neighbours, and to about 0.03 electron. In our tests an imbalance of under 0.2 electron followed the gradient poorly.", "The remaining notes are on the crystal's structure and ground state.", "Another structure of this formula, one built by analogy with a form of Pb₂TmSbO₆, in space group C2/c, lies 8 meV per atom below the crystal."]}, "run_times": {"this_property": ["r²SCAN single point with electric field gradients (10 atoms, 7×7×7 k-mesh): 21 s on 4 vCPUs (Intel Xeon).", "r²SCAN single point (10 atoms, 7×7×7 k-mesh): 27 s on 4 vCPUs (Intel Xeon).", "Together these used 3.2 vCPU-minutes."]}}